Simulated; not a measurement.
{"formula": "AgNiBr4", "space_group": "P2/m", "property": "magnetocrystalline anisotropy and orbital moments", "method": {"name": "r²SCAN with spin–orbit coupling, by second variation with a local stand-in for r²SCAN's exchange–correlation kernel in the spins' response", "program": "dft", "known_error": "On 20 ferromagnetic metals in our tests, given their measured structures and orders, it had the measured easy direction for 15 and the anisotropy constant within a factor of two for 10, but another order can reverse its sign."}, "notes": ["These values belong to the calculated collinear order, which may well not be the real one, and another order would have others.", "The finest k-mesh has 2,000 points, with 92 empty bands and a smearing of 0.1 eV.", "An element's sites are numbered as they come in the structure.", "The remaining notes are on the crystal's structure and ground state.", "r²SCAN+U+rVV10 can choose the wrong magnetic order, or give one to a crystal that really has none."], "caution": "The crystal's structure or ground state is in some doubt; see the notes after the results.", "values": {"anisotropy_constant_MJ_per_m3": null}, "structure": {"cell": {"a": 6.641, "b": 3.736, "c": 6.511, "beta": 110.46}, "sites": [["Ag", "1a", 0, 0, 0], ["Ni", "1e", 0.5, 0.5, 0], ["Br", "2m", 0.2674, 0, 0.7612], ["Br", "2n", 0.2746, 0.5, 0.2478]], "relaxed_in": "r²SCAN+U+rVV10 (U = 2.4 eV on Ni)", "starting_structure": "a calculated one from the Alexandria database"}, "ground_state": {"method": "r²SCAN+U+rVV10", "program": "dft", "energy_above_hull_meV_per_atom": 35, "magnetic_order": "ferromagnetic", "kind_of_order_is_decided_in_this_method": false}, "notes_on_the_results": {"notes": ["None of the figures below is given as a value, since it is an oxide or a halide that comes out as a metal, which is often false and then spoils the anisotropy.", "Spin–orbit coupling is added to the collinear state by second variation. In r²SCAN the spin moments within atomic spheres are Ag 0.27, Ni 1.56, Br1 0.20, Br2 0.25 μB. This calculation leaves out the U, so its moments and gap differ from the ground state's. The net spin moment gives μ₀M = 0.23 T.", "The easiest direction comes out as [1 0 −0.07]. Spins along b cost 0.396 meV per magnetic atom more, and along [0.40 0 1], the hardest, 0.641. The barrier between the first two is K = 0.42 MJ/m³, to within about 0.10 from the k-points and their smearing.", "Orbital moments within atomic spheres, in second variation, with the spins along [1 0 −0.07] and then along b, and positive where parallel to the atom's spin: Ag 0.024 and 0.029; Ni 0.071 and 0.074; Br1 0.007 and 0.010; Br2 0.023 and 0.011 μB.", "The remaining notes are on the crystal's structure and ground state.", "The magnetic order is undecided, since the lowest states are too close to rank with confidence.", "The crystal comes out as a metal with its U, which suits insulators: a U favours moments, and an order of charges or orbitals that would open a gap can be missed."]}, "run_times": {"this_property": ["r²SCAN single point with force-theorem magnetic anisotropy, 2 runs (6 atoms, 250 k-points, spin-polarised): 52 s and 2.8 min (2,000-point k-mesh for the non-self-consistent bands) on 16 vCPUs (Intel Xeon).", "pymatgen, Ewald sums of magnetic dipoles: 2 s on 4 vCPUs (AMD EPYC).", "Together these used 59 vCPU-minutes."]}}